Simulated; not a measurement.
{"series": "On amorphous SiO₂ with 4.1 F per nm², a reagent hands one Cl to one Si atom, and leaves with one of the surface's halogen atoms", "what_changes": "the reagent", "about": "These values are gathered from the members' own records, and the series may have further members that aren't given here. A pair of members is compared in the methods that have both. The methods disagree on it if two put it in opposite orders, each by more than any stated margin, and it's otherwise too close to tell if one is within that margin. Signs are counted likewise. A percentage is null where the mean size is within the margin. Agreement between methods doesn't show that they're right.", "quantities": [{"quantity": "the barrier from the lowest earlier minimum on the surface to the saddle, in eV", "methods_and_checks": [{"for": ["AlCl(CH₃)₂", "AlCl₂(CH₃)", "AlCl₃", "BCl₃", "CCl₄", "GaCl₃", "GeCl₄", "HCl", "SOCl₂", "SiCl(CH₃)₃", "SiCl₂(CH₃)₂", "SiCl₃(CH₃)", "SiCl₄", "SiHCl(CH₃)₂", "SnCl₄"], "about": "A model of a step in thermal atomic layer etching. Materials and reagents are varied systematically, so this pair needn't be a known or workable etch. A star marks what is bound to the surface. Each gas is the one written molecule, though some would condense or form dimers, as those of Al and Ga do strongly. Plane-wave PAW DFT on slabs in the DFT code, with no zero-point terms. A learned potential proposed the structures, r²SCAN+rVV10 converged them, and any other method is a single point on those. This sort missed our check against the temperatures at which chlorosilanes begin to exchange Cl for F on fluoride powders, which tests only an order. Over 14 cases, the path's highest point over the free reagent in r²SCAN+rVV10 put 16 of 22 like pairs (73%) in the measured order, where the mark was 75% and chance gives 50%. No other reagent or sort of surface was tested. Si(CH₃)₄, which doesn't react, lay above SiCl₄ on 5 of the 5 fluorides that have both values, where the mark was 5 of 6. No single step's measured barrier was found. RPBE has no dispersion term, so can put a state that dispersion binds, as it does a large adsorbed molecule, far too high. The methods' agreement is therefore also counted without it. A value “on a cluster” is a hybrid's on the slab, corrected to the named method on a cluster that is cut from it, and so isn't independent of that hybrid's. A search with twice the effort and another seed led DFT to a highest saddle or a product over 0.1 eV lower in 8 of 28 repeated cases (by up to 1.19 eV), and to another sort of outcome in 3. On bare oxides alone, it found a lower one in 4 of 7. "}, {"for": ["NbCl₅"], "about": "A model of a step in thermal atomic layer etching. Materials and reagents are varied systematically, so this pair needn't be a known or workable etch. A star marks what is bound to the surface. Each gas is the one written molecule, though some would condense or form dimers, as those of Al and Ga do strongly. Plane-wave PAW DFT on slabs in the DFT code, with no zero-point terms. A learned potential proposed the structures, r²SCAN+rVV10 converged them, and any other method is a single point on those. This sort missed our check against the temperatures at which chlorosilanes begin to exchange Cl for F on fluoride powders, which tests only an order. Over 14 cases, the path's highest point over the free reagent in r²SCAN+rVV10 put 16 of 22 like pairs (73%) in the measured order, where the mark was 75% and chance gives 50%. No other reagent or sort of surface was tested. Si(CH₃)₄, which doesn't react, lay above SiCl₄ on 5 of the 5 fluorides that have both values, where the mark was 5 of 6. No single step's measured barrier was found. RPBE has no dispersion term, so can put a state that dispersion binds, as it does a large adsorbed molecule, far too high. The methods' agreement is therefore also counted without it. A search with twice the effort and another seed led DFT to a highest saddle or a product over 0.1 eV lower in 8 of 28 repeated cases (by up to 1.19 eV), and to another sort of outcome in 3. On bare oxides alone, it found a lower one in 4 of 7. "}], "members": [{"member": "AlCl(CH₃)₂", "note": "F* + AlCl(CH₃)₂ → Cl* + AlF(CH₃)₂. Al goes to a terminal F of the same Si atom. The Al–F bond is already made at the path's start, and its forming may have a barrier. In r²SCAN+rVV10 this path's own products lie 0.1 eV above the saddle. It's on the prepared surface, which can rebuild to a lower form. Its own record lists a doubt.", "r²SCAN+rVV10": 1.04, "CCSD(T) on a cluster": 1.18, "HSE06-D3(BJ)": 1.1, "rev-vdW-DF2": 0.96, "RPBE": 0.68, "ωB97M-V": 1.1}, {"member": "AlCl₂(CH₃)", "note": "F* + AlCl₂(CH₃) → Cl* + AlFCl(CH₃). Al goes to a terminal F of the same Si atom. The Al–F bond is already made at the path's start, and its forming may have a barrier. In r²SCAN+rVV10 this path's own products lie 0.2 eV above the saddle. It's on the prepared surface, which can rebuild to a lower form. Its own record lists a doubt.", "r²SCAN+rVV10": 1.02, "CCSD(T) on a cluster": 1.13, "HSE06-D3(BJ)": 1.05, "rev-vdW-DF2": 0.95, "RPBE": 0.86, "ωB97M-V": 1.06}, {"member": "AlCl₃", "note": "F* + AlCl₃ → Cl* + AlFCl₂. Al goes to a terminal F of the same Si atom. The Al–F bond is already made at the path's start, and its forming may have a barrier. In r²SCAN+rVV10 this path's own products lie 0.2 eV above the saddle. It's on the prepared surface, which can rebuild to a lower form. Its own record lists a doubt.", "r²SCAN+rVV10": 1.06, "CCSD(T) on a cluster": 1.18, "HSE06-D3(BJ)": 1.11, "rev-vdW-DF2": 0.99, "RPBE": 0.78, "ωB97M-V": 1.1}, {"member": "BCl₃", "note": "F* + BCl₃ → Cl* + BFCl₂. B goes to a terminal F of the same Si atom. It's on the prepared surface, which can rebuild to a lower form. Its own record lists a doubt.", "r²SCAN+rVV10": 1.59, "CCSD(T) on a cluster": 1.77, "HSE06-D3(BJ)": 1.64, "rev-vdW-DF2": 1.54, "RPBE": 1.37, "ωB97M-V": 1.61}, {"member": "CCl₄", "note": "F* + CCl₄ → Cl* + CFCl₃. C goes to a terminal F of the same Si atom. On its way CCl₃ is held as a cation, with a Bader charge of +0.9. No path was converged up to one of its minima, so a higher saddle may lie there. It's on the prepared surface, which can rebuild to a lower form. Its path's highest saddle is another motion's."}, {"member": "GaCl₃", "note": "F* + GaCl₃ → Cl* + GaFCl₂. Ga goes to a terminal F of the same Si atom. In r²SCAN+rVV10 this path's own products lie 0.4 eV above the saddle. It's on the prepared surface, which can rebuild to a lower form. Its own record lists a doubt.", "r²SCAN+rVV10": 1.23, "CCSD(T) on a cluster": 1.36, "HSE06-D3(BJ)": 1.28, "rev-vdW-DF2": 1.19, "RPBE": 1.15, "ωB97M-V": 1.28}, {"member": "GeCl₄", "note": "F* + GeCl₄ → Cl* + GeFCl₃. Ge goes to a terminal F of the same Si atom. It's on the prepared surface, which can rebuild to a lower form. Its own record lists a doubt.", "r²SCAN+rVV10": 2.04, "CCSD(T) on a cluster": 2.35, "HSE06-D3(BJ)": 2.18, "rev-vdW-DF2": 1.99, "RPBE": 2.04, "ωB97M-V": 2.14}, {"member": "HCl", "note": "F* + HCl → Cl* + HF. H goes to a terminal F of the same Si atom. It's on the prepared surface, which can rebuild to a lower form. Its own record lists a doubt.", "r²SCAN+rVV10": 1.86, "CCSD(T) on a cluster": 2.19, "HSE06-D3(BJ)": 1.96, "rev-vdW-DF2": 1.8, "RPBE": 1.71, "ωB97M-V": 2.01}, {"member": "NbCl₅", "note": "F* + NbCl₅ → Cl* + NbFCl₄. Nb goes to a terminal F of the same Si atom. It's on the prepared surface, which can rebuild to a lower form. Its own record lists a doubt.", "r²SCAN+rVV10": 1.28, "HSE06-D3(BJ)": 1.35, "rev-vdW-DF2": 1.23, "RPBE": 1.14, "ωB97M-V": 1.31}, {"member": "SOCl₂", "note": "F* + SOCl₂ → Cl* + SOFCl. S goes to a terminal F of the same Si atom. It's on the prepared surface, which can rebuild to a lower form. Its own record lists a doubt.", "r²SCAN+rVV10": 2.3, "CCSD(T) on a cluster": 2.67, "HSE06-D3(BJ)": 2.55, "rev-vdW-DF2": 2.17, "RPBE": 2.17, "ωB97M-V": 2.44}, {"member": "SiCl(CH₃)₃", "note": "F* + SiCl(CH₃)₃ → Cl* + SiF(CH₃)₃. Si goes to a terminal F of the same Si atom. It's on the prepared surface, which can rebuild to a lower form. Its own record lists a doubt.", "r²SCAN+rVV10": 1.76, "CCSD(T) on a cluster": 1.96, "HSE06-D3(BJ)": 1.84, "rev-vdW-DF2": 1.7, "RPBE": 2.06, "ωB97M-V": 1.76}, {"member": "SiCl₂(CH₃)₂", "note": "F* + SiCl₂(CH₃)₂ → Cl* + SiFCl(CH₃)₂. Si goes to a terminal F of the same Si atom. It's on the prepared surface, which can rebuild to a lower form. Its own record lists a doubt.", "r²SCAN+rVV10": 1.89, "CCSD(T) on a cluster": 2.11, "HSE06-D3(BJ)": 1.97, "rev-vdW-DF2": 1.8, "RPBE": 1.84, "ωB97M-V": 1.91}, {"member": "SiCl₃(CH₃)", "note": "F* + SiCl₃(CH₃) → Cl* + SiFCl₂(CH₃). Si goes to a terminal F of the same Si atom. It's on the prepared surface, which can rebuild to a lower form. Its own record lists a doubt.", "r²SCAN+rVV10": 1.95, "CCSD(T) on a cluster": 2.18, "HSE06-D3(BJ)": 2.02, "rev-vdW-DF2": 1.87, "RPBE": 2.01, "ωB97M-V": 1.98}, {"member": "SiCl₄", "note": "F* + SiCl₄ → Cl* + SiFCl₃. Si goes to a terminal F of the same Si atom. It's on the prepared surface, which can rebuild to a lower form. Its own record lists a doubt.", "r²SCAN+rVV10": 2.13, "CCSD(T) on a cluster": 2.36, "HSE06-D3(BJ)": 2.22, "rev-vdW-DF2": 2.05, "RPBE": 2.03, "ωB97M-V": 2.18}, {"member": "SiHCl(CH₃)₂", "note": "F* + SiHCl(CH₃)₂ → Cl* + SiHF(CH₃)₂. Si goes to a terminal F of the same Si atom. It's on the prepared surface, which can rebuild to a lower form. Its own record lists a doubt.", "r²SCAN+rVV10": 1.8, "CCSD(T) on a cluster": 2.02, "HSE06-D3(BJ)": 1.88, "rev-vdW-DF2": 1.72, "RPBE": 1.71, "ωB97M-V": 1.82}, {"member": "SnCl₄", "note": "F* + SnCl₄ → Cl* + SnFCl₃. Sn goes to a terminal F of the same Si atom. It's on the prepared surface, which can rebuild to a lower form. Its own record lists a doubt.", "r²SCAN+rVV10": 1.55, "CCSD(T) on a cluster": 1.8, "HSE06-D3(BJ)": 1.71, "rev-vdW-DF2": 1.56, "RPBE": 1.65, "ωB97M-V": 1.65}], "agreement": {"margin": 0.03, "all methods but CCSD(T) on a cluster and RPBE": {"on_each_member's_sign": {"agree": 15, "disagree": 0}, "on_each_pair's_order": {"agree": 98, "disagree": 1, "too_close_to_tell": 6}}, "all methods": {"on_each_member's_sign": {"agree": 15, "disagree": 0}, "on_each_pair's_order": {"agree": 88, "disagree": 8, "too_close_to_tell": 9}}, "HSE06-D3(BJ) against r²SCAN+rVV10": {"on_each_member's_sign": {"agree": 15, "disagree": 0}, "on_each_pair's_order": {"agree": 101, "disagree": 1, "too_close_to_tell": 3}, "mean_difference": 0.0907, "mean_absolute_difference_as_percent_of_the_mean_size": 5.6, "mean_absolute_difference_in_changes_between_members_as_percent_of_their_mean_size": 11.4}, "rev-vdW-DF2 against r²SCAN+rVV10": {"on_each_member's_sign": {"agree": 15, "disagree": 0}, "on_each_pair's_order": {"agree": 100, "disagree": 0, "too_close_to_tell": 5}, "mean_difference": -0.0653, "mean_absolute_difference_as_percent_of_the_mean_size": 4.1, "mean_absolute_difference_in_changes_between_members_as_percent_of_their_mean_size": 6.5}, "ωB97M-V against r²SCAN+rVV10": {"on_each_member's_sign": {"agree": 15, "disagree": 0}, "on_each_pair's_order": {"agree": 99, "disagree": 1, "too_close_to_tell": 5}, "mean_difference": 0.0567, "mean_absolute_difference_as_percent_of_the_mean_size": 3.5, "mean_absolute_difference_in_changes_between_members_as_percent_of_their_mean_size": 10.1}, "RPBE against r²SCAN+rVV10": {"on_each_member's_sign": {"agree": 15, "disagree": 0}, "on_each_pair's_order": {"agree": 89, "disagree": 6, "too_close_to_tell": 10}, "mean_difference": -0.0867, "mean_absolute_difference_as_percent_of_the_mean_size": 9.1, "mean_absolute_difference_in_changes_between_members_as_percent_of_their_mean_size": 36.2}, "CCSD(T) on a cluster against r²SCAN+rVV10": {"on_each_member's_sign": {"agree": 14, "disagree": 0}, "on_each_pair's_order": {"agree": 85, "disagree": 0, "too_close_to_tell": 6}, "mean_difference": 0.217, "mean_absolute_difference_as_percent_of_the_mean_size": 13.1, "mean_absolute_difference_in_changes_between_members_as_percent_of_their_mean_size": 18.7}}}, {"quantity": "the largest rise on the whole way from the reactants to the products, any desorption included, in eV", "methods_and_checks": [{"for": ["AlCl(CH₃)₂", "AlCl₂(CH₃)", "AlCl₃", "BCl₃", "CCl₄", "GaCl₃", "GeCl₄", "HCl", "SOCl₂", "SiCl(CH₃)₃", "SiCl₂(CH₃)₂", "SiCl₃(CH₃)", "SiCl₄", "SiHCl(CH₃)₂", "SnCl₄"], "about": "A model of a step in thermal atomic layer etching. Materials and reagents are varied systematically, so this pair needn't be a known or workable etch. A star marks what is bound to the surface. Each gas is the one written molecule, though some would condense or form dimers, as those of Al and Ga do strongly. Plane-wave PAW DFT on slabs in the DFT code, with no zero-point terms. A learned potential proposed the structures, r²SCAN+rVV10 converged them, and any other method is a single point on those. This sort missed our check against the temperatures at which chlorosilanes begin to exchange Cl for F on fluoride powders, which tests only an order. Over 14 cases, the path's highest point over the free reagent in r²SCAN+rVV10 put 16 of 22 like pairs (73%) in the measured order, where the mark was 75% and chance gives 50%. No other reagent or sort of surface was tested. Si(CH₃)₄, which doesn't react, lay above SiCl₄ on 5 of the 5 fluorides that have both values, where the mark was 5 of 6. No single step's measured barrier was found. RPBE has no dispersion term, so can put a state that dispersion binds, as it does a large adsorbed molecule, far too high. The methods' agreement is therefore also counted without it. A value “on a cluster” is a hybrid's on the slab, corrected to the named method on a cluster that is cut from it, and so isn't independent of that hybrid's. A search with twice the effort and another seed led DFT to a highest saddle or a product over 0.1 eV lower in 8 of 28 repeated cases (by up to 1.19 eV), and to another sort of outcome in 3. On bare oxides alone, it found a lower one in 4 of 7. "}, {"for": ["NbCl₅"], "about": "A model of a step in thermal atomic layer etching. Materials and reagents are varied systematically, so this pair needn't be a known or workable etch. A star marks what is bound to the surface. Each gas is the one written molecule, though some would condense or form dimers, as those of Al and Ga do strongly. Plane-wave PAW DFT on slabs in the DFT code, with no zero-point terms. A learned potential proposed the structures, r²SCAN+rVV10 converged them, and any other method is a single point on those. This sort missed our check against the temperatures at which chlorosilanes begin to exchange Cl for F on fluoride powders, which tests only an order. Over 14 cases, the path's highest point over the free reagent in r²SCAN+rVV10 put 16 of 22 like pairs (73%) in the measured order, where the mark was 75% and chance gives 50%. No other reagent or sort of surface was tested. Si(CH₃)₄, which doesn't react, lay above SiCl₄ on 5 of the 5 fluorides that have both values, where the mark was 5 of 6. No single step's measured barrier was found. RPBE has no dispersion term, so can put a state that dispersion binds, as it does a large adsorbed molecule, far too high. The methods' agreement is therefore also counted without it. A search with twice the effort and another seed led DFT to a highest saddle or a product over 0.1 eV lower in 8 of 28 repeated cases (by up to 1.19 eV), and to another sort of outcome in 3. On bare oxides alone, it found a lower one in 4 of 7. "}], "members": [{"member": "AlCl(CH₃)₂", "note": "F* + AlCl(CH₃)₂ → Cl* + AlF(CH₃)₂. Al goes to a terminal F of the same Si atom. The Al–F bond is already made at the path's start, and its forming may have a barrier. In r²SCAN+rVV10 this path's own products lie 0.1 eV above the saddle. It's on the prepared surface, which can rebuild to a lower form. Its own record lists a doubt.", "r²SCAN+rVV10": 1.15, "CCSD(T) on a cluster": 1.18, "HSE06-D3(BJ)": 1.15, "rev-vdW-DF2": 0.96, "RPBE": 0.81, "ωB97M-V": 1.15}, {"member": "AlCl₂(CH₃)", "note": "F* + AlCl₂(CH₃) → Cl* + AlFCl(CH₃). Al goes to a terminal F of the same Si atom. The Al–F bond is already made at the path's start, and its forming may have a barrier. In r²SCAN+rVV10 this path's own products lie 0.2 eV above the saddle. It's on the prepared surface, which can rebuild to a lower form. Its own record lists a doubt.", "r²SCAN+rVV10": 1.19, "CCSD(T) on a cluster": 1.15, "HSE06-D3(BJ)": 1.2, "rev-vdW-DF2": 0.95, "RPBE": 0.94, "ωB97M-V": 1.17}, {"member": "AlCl₃", "note": "F* + AlCl₃ → Cl* + AlFCl₂. Al goes to a terminal F of the same Si atom. The Al–F bond is already made at the path's start, and its forming may have a barrier. In r²SCAN+rVV10 this path's own products lie 0.2 eV above the saddle. It's on the prepared surface, which can rebuild to a lower form. Its own record lists a doubt.", "r²SCAN+rVV10": 1.23, "CCSD(T) on a cluster": 1.19, "HSE06-D3(BJ)": 1.25, "rev-vdW-DF2": 0.99, "RPBE": 0.81, "ωB97M-V": 1.22}, {"member": "BCl₃", "note": "F* + BCl₃ → Cl* + BFCl₂. B goes to a terminal F of the same Si atom. It's on the prepared surface, which can rebuild to a lower form. Its own record lists a doubt.", "r²SCAN+rVV10": 1.59, "CCSD(T) on a cluster": 1.77, "HSE06-D3(BJ)": 1.64, "rev-vdW-DF2": 1.54, "RPBE": 1.71, "ωB97M-V": 1.61}, {"member": "CCl₄", "note": "F* + CCl₄ → Cl* + CFCl₃. C goes to a terminal F of the same Si atom. On its way CCl₃ is held as a cation, with a Bader charge of +0.9. No path was converged up to one of its minima, so a higher saddle may lie there. It's on the prepared surface, which can rebuild to a lower form. Its path's highest saddle is another motion's."}, {"member": "GaCl₃", "note": "F* + GaCl₃ → Cl* + GaFCl₂. Ga goes to a terminal F of the same Si atom. In r²SCAN+rVV10 this path's own products lie 0.4 eV above the saddle. It's on the prepared surface, which can rebuild to a lower form. Its own record lists a doubt.", "r²SCAN+rVV10": 1.62, "CCSD(T) on a cluster": 1.61, "HSE06-D3(BJ)": 1.64, "rev-vdW-DF2": 1.4, "RPBE": 1.53, "ωB97M-V": 1.62}, {"member": "GeCl₄", "note": "F* + GeCl₄ → Cl* + GeFCl₃. Ge goes to a terminal F of the same Si atom. It's on the prepared surface, which can rebuild to a lower form. Its own record lists a doubt.", "r²SCAN+rVV10": 2.04, "CCSD(T) on a cluster": 2.35, "HSE06-D3(BJ)": 2.18, "rev-vdW-DF2": 1.99, "RPBE": 2.45, "ωB97M-V": 2.14}, {"member": "HCl", "note": "F* + HCl → Cl* + HF. H goes to a terminal F of the same Si atom. It's on the prepared surface, which can rebuild to a lower form. Its own record lists a doubt.", "r²SCAN+rVV10": 1.86, "CCSD(T) on a cluster": 2.19, "HSE06-D3(BJ)": 1.96, "rev-vdW-DF2": 1.8, "RPBE": 1.87, "ωB97M-V": 2.01}, {"member": "NbCl₅", "note": "F* + NbCl₅ → Cl* + NbFCl₄. Nb goes to a terminal F of the same Si atom. It's on the prepared surface, which can rebuild to a lower form. Its own record lists a doubt.", "r²SCAN+rVV10": 1.28, "HSE06-D3(BJ)": 1.35, "rev-vdW-DF2": 1.23, "RPBE": 1.57, "ωB97M-V": 1.31}, {"member": "SOCl₂", "note": "F* + SOCl₂ → Cl* + SOFCl. S goes to a terminal F of the same Si atom. It's on the prepared surface, which can rebuild to a lower form. Its own record lists a doubt.", "r²SCAN+rVV10": 2.3, "CCSD(T) on a cluster": 2.67, "HSE06-D3(BJ)": 2.55, "rev-vdW-DF2": 2.17, "RPBE": 2.49, "ωB97M-V": 2.44}, {"member": "SiCl(CH₃)₃", "note": "F* + SiCl(CH₃)₃ → Cl* + SiF(CH₃)₃. Si goes to a terminal F of the same Si atom. It's on the prepared surface, which can rebuild to a lower form. Its own record lists a doubt.", "r²SCAN+rVV10": 1.76, "CCSD(T) on a cluster": 1.96, "HSE06-D3(BJ)": 1.84, "rev-vdW-DF2": 1.7, "RPBE": 2.32, "ωB97M-V": 1.76}, {"member": "SiCl₂(CH₃)₂", "note": "F* + SiCl₂(CH₃)₂ → Cl* + SiFCl(CH₃)₂. Si goes to a terminal F of the same Si atom. It's on the prepared surface, which can rebuild to a lower form. Its own record lists a doubt.", "r²SCAN+rVV10": 1.89, "CCSD(T) on a cluster": 2.11, "HSE06-D3(BJ)": 1.97, "rev-vdW-DF2": 1.8, "RPBE": 2.27, "ωB97M-V": 1.91}, {"member": "SiCl₃(CH₃)", "note": "F* + SiCl₃(CH₃) → Cl* + SiFCl₂(CH₃). Si goes to a terminal F of the same Si atom. It's on the prepared surface, which can rebuild to a lower form. Its own record lists a doubt.", "r²SCAN+rVV10": 1.95, "CCSD(T) on a cluster": 2.18, "HSE06-D3(BJ)": 2.02, "rev-vdW-DF2": 1.87, "RPBE": 2.35, "ωB97M-V": 1.98}, {"member": "SiCl₄", "note": "F* + SiCl₄ → Cl* + SiFCl₃. Si goes to a terminal F of the same Si atom. It's on the prepared surface, which can rebuild to a lower form. Its own record lists a doubt.", "r²SCAN+rVV10": 2.13, "CCSD(T) on a cluster": 2.36, "HSE06-D3(BJ)": 2.22, "rev-vdW-DF2": 2.05, "RPBE": 2.43, "ωB97M-V": 2.18}, {"member": "SiHCl(CH₃)₂", "note": "F* + SiHCl(CH₃)₂ → Cl* + SiHF(CH₃)₂. Si goes to a terminal F of the same Si atom. It's on the prepared surface, which can rebuild to a lower form. Its own record lists a doubt.", "r²SCAN+rVV10": 1.8, "CCSD(T) on a cluster": 2.02, "HSE06-D3(BJ)": 1.88, "rev-vdW-DF2": 1.72, "RPBE": 2.2, "ωB97M-V": 1.82}, {"member": "SnCl₄", "note": "F* + SnCl₄ → Cl* + SnFCl₃. Sn goes to a terminal F of the same Si atom. It's on the prepared surface, which can rebuild to a lower form. Its own record lists a doubt.", "r²SCAN+rVV10": 1.55, "CCSD(T) on a cluster": 1.8, "HSE06-D3(BJ)": 1.71, "rev-vdW-DF2": 1.56, "RPBE": 2.06, "ωB97M-V": 1.65}], "agreement": {"margin": 0.03, "all methods but CCSD(T) on a cluster and RPBE": {"on_each_member's_sign": {"agree": 15, "disagree": 0}, "on_each_pair's_order": {"agree": 97, "disagree": 2, "too_close_to_tell": 6}}, "all methods": {"on_each_member's_sign": {"agree": 15, "disagree": 0}, "on_each_pair's_order": {"agree": 89, "disagree": 10, "too_close_to_tell": 6}}, "HSE06-D3(BJ) against r²SCAN+rVV10": {"on_each_member's_sign": {"agree": 15, "disagree": 0}, "on_each_pair's_order": {"agree": 101, "disagree": 2, "too_close_to_tell": 2}, "mean_difference": 0.0813, "mean_absolute_difference_as_percent_of_the_mean_size": 4.8, "mean_absolute_difference_in_changes_between_members_as_percent_of_their_mean_size": 16.8}, "rev-vdW-DF2 against r²SCAN+rVV10": {"on_each_member's_sign": {"agree": 15, "disagree": 0}, "on_each_pair's_order": {"agree": 98, "disagree": 1, "too_close_to_tell": 6}, "mean_difference": -0.107, "mean_absolute_difference_as_percent_of_the_mean_size": 6.4, "mean_absolute_difference_in_changes_between_members_as_percent_of_their_mean_size": 20.6}, "ωB97M-V against r²SCAN+rVV10": {"on_each_member's_sign": {"agree": 15, "disagree": 0}, "on_each_pair's_order": {"agree": 99, "disagree": 1, "too_close_to_tell": 5}, "mean_difference": 0.042, "mean_absolute_difference_as_percent_of_the_mean_size": 2.7, "mean_absolute_difference_in_changes_between_members_as_percent_of_their_mean_size": 14.3}, "RPBE against r²SCAN+rVV10": {"on_each_member's_sign": {"agree": 15, "disagree": 0}, "on_each_pair's_order": {"agree": 91, "disagree": 9, "too_close_to_tell": 5}, "mean_difference": 0.165, "mean_absolute_difference_as_percent_of_the_mean_size": 18.4, "mean_absolute_difference_in_changes_between_members_as_percent_of_their_mean_size": 85.8}, "CCSD(T) on a cluster against r²SCAN+rVV10": {"on_each_member's_sign": {"agree": 14, "disagree": 0}, "on_each_pair's_order": {"agree": 83, "disagree": 1, "too_close_to_tell": 7}, "mean_difference": 0.177, "mean_absolute_difference_as_percent_of_the_mean_size": 11.1, "mean_absolute_difference_in_changes_between_members_as_percent_of_their_mean_size": 37.6}}}, {"quantity": "the saddle's energy from the gas, in eV", "methods_and_checks": [{"for": ["AlCl(CH₃)₂", "AlCl₂(CH₃)", "AlCl₃", "BCl₃", "CCl₄", "GaCl₃", "GeCl₄", "HCl", "SOCl₂", "SiCl(CH₃)₃", "SiCl₂(CH₃)₂", "SiCl₃(CH₃)", "SiCl₄", "SiHCl(CH₃)₂", "SnCl₄"], "about": "A model of a step in thermal atomic layer etching. Materials and reagents are varied systematically, so this pair needn't be a known or workable etch. A star marks what is bound to the surface. Each gas is the one written molecule, though some would condense or form dimers, as those of Al and Ga do strongly. Plane-wave PAW DFT on slabs in the DFT code, with no zero-point terms. A learned potential proposed the structures, r²SCAN+rVV10 converged them, and any other method is a single point on those. This sort missed our check against the temperatures at which chlorosilanes begin to exchange Cl for F on fluoride powders, which tests only an order. Over 14 cases, the path's highest point over the free reagent in r²SCAN+rVV10 put 16 of 22 like pairs (73%) in the measured order, where the mark was 75% and chance gives 50%. No other reagent or sort of surface was tested. Si(CH₃)₄, which doesn't react, lay above SiCl₄ on 5 of the 5 fluorides that have both values, where the mark was 5 of 6. No single step's measured barrier was found. RPBE has no dispersion term, so can put a state that dispersion binds, as it does a large adsorbed molecule, far too high. The methods' agreement is therefore also counted without it. A value “on a cluster” is a hybrid's on the slab, corrected to the named method on a cluster that is cut from it, and so isn't independent of that hybrid's. A search with twice the effort and another seed led DFT to a highest saddle or a product over 0.1 eV lower in 8 of 28 repeated cases (by up to 1.19 eV), and to another sort of outcome in 3. On bare oxides alone, it found a lower one in 4 of 7. "}, {"for": ["NbCl₅"], "about": "A model of a step in thermal atomic layer etching. Materials and reagents are varied systematically, so this pair needn't be a known or workable etch. A star marks what is bound to the surface. Each gas is the one written molecule, though some would condense or form dimers, as those of Al and Ga do strongly. Plane-wave PAW DFT on slabs in the DFT code, with no zero-point terms. A learned potential proposed the structures, r²SCAN+rVV10 converged them, and any other method is a single point on those. This sort missed our check against the temperatures at which chlorosilanes begin to exchange Cl for F on fluoride powders, which tests only an order. Over 14 cases, the path's highest point over the free reagent in r²SCAN+rVV10 put 16 of 22 like pairs (73%) in the measured order, where the mark was 75% and chance gives 50%. No other reagent or sort of surface was tested. Si(CH₃)₄, which doesn't react, lay above SiCl₄ on 5 of the 5 fluorides that have both values, where the mark was 5 of 6. No single step's measured barrier was found. RPBE has no dispersion term, so can put a state that dispersion binds, as it does a large adsorbed molecule, far too high. The methods' agreement is therefore also counted without it. A search with twice the effort and another seed led DFT to a highest saddle or a product over 0.1 eV lower in 8 of 28 repeated cases (by up to 1.19 eV), and to another sort of outcome in 3. On bare oxides alone, it found a lower one in 4 of 7. "}], "members": [{"member": "AlCl(CH₃)₂", "note": "F* + AlCl(CH₃)₂ → Cl* + AlF(CH₃)₂. Al goes to a terminal F of the same Si atom. The Al–F bond is already made at the path's start, and its forming may have a barrier. In r²SCAN+rVV10 this path's own products lie 0.1 eV above the saddle. It's on the prepared surface, which can rebuild to a lower form. Its own record lists a doubt.", "r²SCAN+rVV10": 0.24, "CCSD(T) on a cluster": 0.4, "HSE06-D3(BJ)": 0.27, "rev-vdW-DF2": 0.31, "RPBE": 0.81, "ωB97M-V": 0.28}, {"member": "AlCl₂(CH₃)", "note": "F* + AlCl₂(CH₃) → Cl* + AlFCl(CH₃). Al goes to a terminal F of the same Si atom. The Al–F bond is already made at the path's start, and its forming may have a barrier. In r²SCAN+rVV10 this path's own products lie 0.2 eV above the saddle. It's on the prepared surface, which can rebuild to a lower form. Its own record lists a doubt.", "r²SCAN+rVV10": 0.17, "CCSD(T) on a cluster": 0.32, "HSE06-D3(BJ)": 0.15, "rev-vdW-DF2": 0.26, "RPBE": 0.94, "ωB97M-V": 0.19}, {"member": "AlCl₃", "note": "F* + AlCl₃ → Cl* + AlFCl₂. Al goes to a terminal F of the same Si atom. The Al–F bond is already made at the path's start, and its forming may have a barrier. In r²SCAN+rVV10 this path's own products lie 0.2 eV above the saddle. It's on the prepared surface, which can rebuild to a lower form. Its own record lists a doubt.", "r²SCAN+rVV10": 0.17, "CCSD(T) on a cluster": 0.33, "HSE06-D3(BJ)": 0.17, "rev-vdW-DF2": 0.28, "RPBE": 0.81, "ωB97M-V": 0.2}, {"member": "BCl₃", "note": "F* + BCl₃ → Cl* + BFCl₂. B goes to a terminal F of the same Si atom. It's on the prepared surface, which can rebuild to a lower form. Its own record lists a doubt.", "r²SCAN+rVV10": 1.12, "CCSD(T) on a cluster": 1.3, "HSE06-D3(BJ)": 1.13, "rev-vdW-DF2": 1.16, "RPBE": 1.71, "ωB97M-V": 1.11}, {"member": "CCl₄", "note": "F* + CCl₄ → Cl* + CFCl₃. C goes to a terminal F of the same Si atom. On its way CCl₃ is held as a cation, with a Bader charge of +0.9. No path was converged up to one of its minima, so a higher saddle may lie there. It's on the prepared surface, which can rebuild to a lower form. Its path's highest saddle is another motion's."}, {"member": "GaCl₃", "note": "F* + GaCl₃ → Cl* + GaFCl₂. Ga goes to a terminal F of the same Si atom. In r²SCAN+rVV10 this path's own products lie 0.4 eV above the saddle. It's on the prepared surface, which can rebuild to a lower form. Its own record lists a doubt.", "r²SCAN+rVV10": 0.53, "CCSD(T) on a cluster": 0.72, "HSE06-D3(BJ)": 0.54, "rev-vdW-DF2": 0.66, "RPBE": 1.37, "ωB97M-V": 0.57}, {"member": "GeCl₄", "note": "F* + GeCl₄ → Cl* + GeFCl₃. Ge goes to a terminal F of the same Si atom. It's on the prepared surface, which can rebuild to a lower form. Its own record lists a doubt.", "r²SCAN+rVV10": 1.49, "CCSD(T) on a cluster": 1.78, "HSE06-D3(BJ)": 1.51, "rev-vdW-DF2": 1.53, "RPBE": 2.45, "ωB97M-V": 1.55}, {"member": "HCl", "note": "F* + HCl → Cl* + HF. H goes to a terminal F of the same Si atom. It's on the prepared surface, which can rebuild to a lower form. Its own record lists a doubt.", "r²SCAN+rVV10": 1.58, "CCSD(T) on a cluster": 1.92, "HSE06-D3(BJ)": 1.65, "rev-vdW-DF2": 1.55, "RPBE": 1.87, "ωB97M-V": 1.73}, {"member": "NbCl₅", "note": "F* + NbCl₅ → Cl* + NbFCl₄. Nb goes to a terminal F of the same Si atom. It's on the prepared surface, which can rebuild to a lower form. Its own record lists a doubt.", "r²SCAN+rVV10": 0.59, "HSE06-D3(BJ)": 0.58, "rev-vdW-DF2": 0.7, "RPBE": 1.57, "ωB97M-V": 0.57}, {"member": "SOCl₂", "note": "F* + SOCl₂ → Cl* + SOFCl. S goes to a terminal F of the same Si atom. It's on the prepared surface, which can rebuild to a lower form. Its own record lists a doubt.", "r²SCAN+rVV10": 1.82, "CCSD(T) on a cluster": 2.18, "HSE06-D3(BJ)": 1.99, "rev-vdW-DF2": 1.76, "RPBE": 2.49, "ωB97M-V": 1.95}, {"member": "SiCl(CH₃)₃", "note": "F* + SiCl(CH₃)₃ → Cl* + SiF(CH₃)₃. Si goes to a terminal F of the same Si atom. It's on the prepared surface, which can rebuild to a lower form. Its own record lists a doubt.", "r²SCAN+rVV10": 1.35, "CCSD(T) on a cluster": 1.53, "HSE06-D3(BJ)": 1.35, "rev-vdW-DF2": 1.34, "RPBE": 2.32, "ωB97M-V": 1.32}, {"member": "SiCl₂(CH₃)₂", "note": "F* + SiCl₂(CH₃)₂ → Cl* + SiFCl(CH₃)₂. Si goes to a terminal F of the same Si atom. It's on the prepared surface, which can rebuild to a lower form. Its own record lists a doubt.", "r²SCAN+rVV10": 1.34, "CCSD(T) on a cluster": 1.53, "HSE06-D3(BJ)": 1.32, "rev-vdW-DF2": 1.33, "RPBE": 2.27, "ωB97M-V": 1.32}, {"member": "SiCl₃(CH₃)", "note": "F* + SiCl₃(CH₃) → Cl* + SiFCl₂(CH₃). Si goes to a terminal F of the same Si atom. It's on the prepared surface, which can rebuild to a lower form. Its own record lists a doubt.", "r²SCAN+rVV10": 1.45, "CCSD(T) on a cluster": 1.65, "HSE06-D3(BJ)": 1.42, "rev-vdW-DF2": 1.45, "RPBE": 2.35, "ωB97M-V": 1.44}, {"member": "SiCl₄", "note": "F* + SiCl₄ → Cl* + SiFCl₃. Si goes to a terminal F of the same Si atom. It's on the prepared surface, which can rebuild to a lower form. Its own record lists a doubt.", "r²SCAN+rVV10": 1.6, "CCSD(T) on a cluster": 1.81, "HSE06-D3(BJ)": 1.57, "rev-vdW-DF2": 1.6, "RPBE": 2.43, "ωB97M-V": 1.61}, {"member": "SiHCl(CH₃)₂", "note": "F* + SiHCl(CH₃)₂ → Cl* + SiHF(CH₃)₂. Si goes to a terminal F of the same Si atom. It's on the prepared surface, which can rebuild to a lower form. Its own record lists a doubt.", "r²SCAN+rVV10": 1.33, "CCSD(T) on a cluster": 1.52, "HSE06-D3(BJ)": 1.32, "rev-vdW-DF2": 1.32, "RPBE": 2.2, "ωB97M-V": 1.31}, {"member": "SnCl₄", "note": "F* + SnCl₄ → Cl* + SnFCl₃. Sn goes to a terminal F of the same Si atom. It's on the prepared surface, which can rebuild to a lower form. Its own record lists a doubt.", "r²SCAN+rVV10": 0.95, "CCSD(T) on a cluster": 1.2, "HSE06-D3(BJ)": 0.97, "rev-vdW-DF2": 1.07, "RPBE": 2.06, "ωB97M-V": 1.01}], "agreement": {"margin": 0.03, "all methods but CCSD(T) on a cluster and RPBE": {"on_each_member's_sign": {"agree": 15, "disagree": 0}, "on_each_pair's_order": {"agree": 97, "disagree": 1, "too_close_to_tell": 7}}, "all methods": {"on_each_member's_sign": {"agree": 15, "disagree": 0}, "on_each_pair's_order": {"agree": 88, "disagree": 9, "too_close_to_tell": 8}}, "HSE06-D3(BJ) against r²SCAN+rVV10": {"on_each_member's_sign": {"agree": 15, "disagree": 0}, "on_each_pair's_order": {"agree": 100, "disagree": 0, "too_close_to_tell": 5}, "mean_difference": 0.014, "mean_absolute_difference_as_percent_of_the_mean_size": 2.9, "mean_absolute_difference_in_changes_between_members_as_percent_of_their_mean_size": 7.4}, "rev-vdW-DF2 against r²SCAN+rVV10": {"on_each_member's_sign": {"agree": 15, "disagree": 0}, "on_each_pair's_order": {"agree": 98, "disagree": 0, "too_close_to_tell": 7}, "mean_difference": 0.0393, "mean_absolute_difference_as_percent_of_the_mean_size": 5.3, "mean_absolute_difference_in_changes_between_members_as_percent_of_their_mean_size": 11.1}, "ωB97M-V against r²SCAN+rVV10": {"on_each_member's_sign": {"agree": 15, "disagree": 0}, "on_each_pair's_order": {"agree": 99, "disagree": 0, "too_close_to_tell": 6}, "mean_difference": 0.0287, "mean_absolute_difference_as_percent_of_the_mean_size": 4.1, "mean_absolute_difference_in_changes_between_members_as_percent_of_their_mean_size": 9.2}, "RPBE against r²SCAN+rVV10": {"on_each_member's_sign": {"agree": 15, "disagree": 0}, "on_each_pair's_order": {"agree": 89, "disagree": 8, "too_close_to_tell": 8}, "mean_difference": 0.795, "mean_absolute_difference_as_percent_of_the_mean_size": 75.8, "mean_absolute_difference_in_changes_between_members_as_percent_of_their_mean_size": 36.4}, "CCSD(T) on a cluster against r²SCAN+rVV10": {"on_each_member's_sign": {"agree": 14, "disagree": 0}, "on_each_pair's_order": {"agree": 85, "disagree": 0, "too_close_to_tell": 6}, "mean_difference": 0.218, "mean_absolute_difference_as_percent_of_the_mean_size": 20.1, "mean_absolute_difference_in_changes_between_members_as_percent_of_their_mean_size": 11.1}}}, {"quantity": "the adsorption energy, in eV", "methods_and_checks": [{"for": ["AlCl(CH₃)₂", "AlCl₂(CH₃)", "AlCl₃", "BCl₃", "CCl₄", "GaCl₃", "GeCl₄", "HCl", "SOCl₂", "SiCl(CH₃)₃", "SiCl₂(CH₃)₂", "SiCl₃(CH₃)", "SiCl₄", "SiHCl(CH₃)₂", "SnCl₄"], "about": "A model of a step in thermal atomic layer etching. Materials and reagents are varied systematically, so this pair needn't be a known or workable etch. A star marks what is bound to the surface. Each gas is the one written molecule, though some would condense or form dimers, as those of Al and Ga do strongly. Plane-wave PAW DFT on slabs in the DFT code, with no zero-point terms. A learned potential proposed the structures, r²SCAN+rVV10 converged them, and any other method is a single point on those. This sort missed our check against the temperatures at which chlorosilanes begin to exchange Cl for F on fluoride powders, which tests only an order. Over 14 cases, the path's highest point over the free reagent in r²SCAN+rVV10 put 16 of 22 like pairs (73%) in the measured order, where the mark was 75% and chance gives 50%. No other reagent or sort of surface was tested. Si(CH₃)₄, which doesn't react, lay above SiCl₄ on 5 of the 5 fluorides that have both values, where the mark was 5 of 6. No single step's measured barrier was found. RPBE has no dispersion term, so can put a state that dispersion binds, as it does a large adsorbed molecule, far too high. The methods' agreement is therefore also counted without it. A value “on a cluster” is a hybrid's on the slab, corrected to the named method on a cluster that is cut from it, and so isn't independent of that hybrid's. A search with twice the effort and another seed led DFT to a highest saddle or a product over 0.1 eV lower in 8 of 28 repeated cases (by up to 1.19 eV), and to another sort of outcome in 3. On bare oxides alone, it found a lower one in 4 of 7. "}, {"for": ["NbCl₅"], "about": "A model of a step in thermal atomic layer etching. Materials and reagents are varied systematically, so this pair needn't be a known or workable etch. A star marks what is bound to the surface. Each gas is the one written molecule, though some would condense or form dimers, as those of Al and Ga do strongly. Plane-wave PAW DFT on slabs in the DFT code, with no zero-point terms. A learned potential proposed the structures, r²SCAN+rVV10 converged them, and any other method is a single point on those. This sort missed our check against the temperatures at which chlorosilanes begin to exchange Cl for F on fluoride powders, which tests only an order. Over 14 cases, the path's highest point over the free reagent in r²SCAN+rVV10 put 16 of 22 like pairs (73%) in the measured order, where the mark was 75% and chance gives 50%. No other reagent or sort of surface was tested. Si(CH₃)₄, which doesn't react, lay above SiCl₄ on 5 of the 5 fluorides that have both values, where the mark was 5 of 6. No single step's measured barrier was found. RPBE has no dispersion term, so can put a state that dispersion binds, as it does a large adsorbed molecule, far too high. The methods' agreement is therefore also counted without it. A search with twice the effort and another seed led DFT to a highest saddle or a product over 0.1 eV lower in 8 of 28 repeated cases (by up to 1.19 eV), and to another sort of outcome in 3. On bare oxides alone, it found a lower one in 4 of 7. "}], "members": [{"member": "AlCl(CH₃)₂", "note": "F* + AlCl(CH₃)₂ → Cl* + AlF(CH₃)₂. The gas is bound as an adduct, by its Al to the surface's F. It's on the prepared surface, which can rebuild to a lower form. Its own record lists a doubt.", "r²SCAN+rVV10": -0.8, "CCSD(T) on a cluster": -0.78, "HSE06-D3(BJ)": -0.83, "rev-vdW-DF2": -0.65, "RPBE": 0.12, "ωB97M-V": -0.82}, {"member": "AlCl₂(CH₃)", "note": "F* + AlCl₂(CH₃) → Cl* + AlFCl(CH₃). The gas is bound as an adduct, by its Al to the surface's F. It's on the prepared surface, which can rebuild to a lower form. Its own record lists a doubt.", "r²SCAN+rVV10": -0.86, "CCSD(T) on a cluster": -0.82, "HSE06-D3(BJ)": -0.9, "rev-vdW-DF2": -0.69, "RPBE": 0.08, "ωB97M-V": -0.87}, {"member": "AlCl₃", "note": "F* + AlCl₃ → Cl* + AlFCl₂. The gas is bound as an adduct, by its Al to the surface's F. It's on the prepared surface, which can rebuild to a lower form. Its own record lists a doubt.", "r²SCAN+rVV10": -0.89, "CCSD(T) on a cluster": -0.85, "HSE06-D3(BJ)": -0.94, "rev-vdW-DF2": -0.71, "RPBE": 0.03, "ωB97M-V": -0.9}, {"member": "BCl₃", "note": "F* + BCl₃ → Cl* + BFCl₂. It's on the prepared surface, which can rebuild to a lower form. Its own record lists a doubt.", "r²SCAN+rVV10": -0.47, "CCSD(T) on a cluster": -0.47, "HSE06-D3(BJ)": -0.52, "rev-vdW-DF2": -0.38, "RPBE": 0.35, "ωB97M-V": -0.49}, {"member": "CCl₄", "note": "F* + CCl₄ → Cl* + CFCl₃. It's on the prepared surface, which can rebuild to a lower form. Its own record lists a doubt.", "r²SCAN+rVV10": -0.5, "CCSD(T) on a cluster": -0.55, "HSE06-D3(BJ)": -0.56, "rev-vdW-DF2": -0.42, "RPBE": 0.39, "ωB97M-V on a cluster": -0.56}, {"member": "GaCl₃", "note": "F* + GaCl₃ → Cl* + GaFCl₂. It's on the prepared surface, which can rebuild to a lower form. Its own record lists a doubt.", "r²SCAN+rVV10": -0.69, "CCSD(T) on a cluster": -0.64, "HSE06-D3(BJ)": -0.75, "rev-vdW-DF2": -0.53, "RPBE": 0.22, "ωB97M-V": -0.71}, {"member": "GeCl₄", "note": "F* + GeCl₄ → Cl* + GeFCl₃. It's on the prepared surface, which can rebuild to a lower form. Its own record lists a doubt.", "r²SCAN+rVV10": -0.55, "CCSD(T) on a cluster": -0.57, "HSE06-D3(BJ)": -0.67, "rev-vdW-DF2": -0.46, "RPBE": 0.41, "ωB97M-V": -0.59}, {"member": "HCl", "note": "F* + HCl → Cl* + HF. It's on the prepared surface, which can rebuild to a lower form. Its own record lists a doubt.", "r²SCAN+rVV10": -0.29, "CCSD(T) on a cluster": -0.27, "HSE06-D3(BJ)": -0.31, "rev-vdW-DF2": -0.25, "RPBE": 0.16, "ωB97M-V": -0.28}, {"member": "NbCl₅", "note": "F* + NbCl₅ → Cl* + NbFCl₄. The gas is bound as an adduct, by its Nb to the surface's F. It's on the prepared surface, which can rebuild to a lower form. Its own record lists a doubt.", "r²SCAN+rVV10": -0.7, "HSE06-D3(BJ)": -0.77, "rev-vdW-DF2": -0.53, "RPBE": 0.43, "ωB97M-V": -0.74}, {"member": "SOCl₂", "note": "F* + SOCl₂ → Cl* + SOFCl. It's on the prepared surface, which can rebuild to a lower form. Its own record lists a doubt.", "r²SCAN+rVV10": -0.48, "CCSD(T) on a cluster": -0.49, "HSE06-D3(BJ)": -0.55, "rev-vdW-DF2": -0.41, "RPBE": 0.33, "ωB97M-V": -0.5}, {"member": "SiCl(CH₃)₃", "note": "F* + SiCl(CH₃)₃ → Cl* + SiF(CH₃)₃. It's on the prepared surface, which can rebuild to a lower form. Its own record lists a doubt. ", "r²SCAN+rVV10": -0.41, "CCSD(T) on a cluster": -0.43, "HSE06-D3(BJ)": -0.49, "rev-vdW-DF2": -0.36, "RPBE": 0.26, "ωB97M-V": -0.44}, {"member": "SiCl₂(CH₃)₂", "note": "F* + SiCl₂(CH₃)₂ → Cl* + SiFCl(CH₃)₂. It's on the prepared surface, which can rebuild to a lower form. Its own record lists a doubt.", "r²SCAN+rVV10": -0.55, "CCSD(T) on a cluster": -0.58, "HSE06-D3(BJ)": -0.65, "rev-vdW-DF2": -0.47, "RPBE": 0.44, "ωB97M-V": -0.59}, {"member": "SiCl₃(CH₃)", "note": "F* + SiCl₃(CH₃) → Cl* + SiFCl₂(CH₃). It's on the prepared surface, which can rebuild to a lower form. Its own record lists a doubt.", "r²SCAN+rVV10": -0.5, "CCSD(T) on a cluster": -0.53, "HSE06-D3(BJ)": -0.59, "rev-vdW-DF2": -0.42, "RPBE": 0.35, "ωB97M-V": -0.53}, {"member": "SiCl₄", "note": "F* + SiCl₄ → Cl* + SiFCl₃. It's on the prepared surface, which can rebuild to a lower form. Its own record lists a doubt.", "r²SCAN+rVV10": -0.53, "CCSD(T) on a cluster": -0.55, "HSE06-D3(BJ)": -0.66, "rev-vdW-DF2": -0.45, "RPBE": 0.4, "ωB97M-V": -0.57}, {"member": "SiHCl(CH₃)₂", "note": "F* + SiHCl(CH₃)₂ → Cl* + SiHF(CH₃)₂. It's on the prepared surface, which can rebuild to a lower form. Its own record lists a doubt.", "r²SCAN+rVV10": -0.47, "CCSD(T) on a cluster": -0.5, "HSE06-D3(BJ)": -0.56, "rev-vdW-DF2": -0.4, "RPBE": 0.49, "ωB97M-V": -0.51}, {"member": "SnCl₄", "note": "F* + SnCl₄ → Cl* + SnFCl₃. It's on the prepared surface, which can rebuild to a lower form. Its own record lists a doubt.", "r²SCAN+rVV10": -0.6, "CCSD(T) on a cluster": -0.61, "HSE06-D3(BJ)": -0.74, "rev-vdW-DF2": -0.49, "RPBE": 0.41, "ωB97M-V": -0.64}], "agreement": {"margin": 0.03, "all methods but CCSD(T) on a cluster and RPBE and ωB97M-V on a cluster": {"on_each_member's_sign": {"agree": 16, "disagree": 0}, "on_each_pair's_order": {"agree": 98, "disagree": 0, "too_close_to_tell": 22}}, "all methods": {"on_each_member's_sign": {"agree": 0, "disagree": 15, "too_close_to_tell": 1}, "on_each_pair's_order": {"agree": 55, "disagree": 42, "too_close_to_tell": 23}}, "HSE06-D3(BJ) against r²SCAN+rVV10": {"on_each_member's_sign": {"agree": 16, "disagree": 0}, "on_each_pair's_order": {"agree": 100, "disagree": 0, "too_close_to_tell": 20}, "mean_difference": -0.075, "mean_absolute_difference_as_percent_of_the_mean_size": 12.9, "mean_absolute_difference_in_changes_between_members_as_percent_of_their_mean_size": 21.7}, "rev-vdW-DF2 against r²SCAN+rVV10": {"on_each_member's_sign": {"agree": 16, "disagree": 0}, "on_each_pair's_order": {"agree": 100, "disagree": 0, "too_close_to_tell": 20}, "mean_difference": 0.104, "mean_absolute_difference_as_percent_of_the_mean_size": 18.0, "mean_absolute_difference_in_changes_between_members_as_percent_of_their_mean_size": 27.5}, "ωB97M-V against r²SCAN+rVV10": {"on_each_member's_sign": {"agree": 15, "disagree": 0}, "on_each_pair's_order": {"agree": 93, "disagree": 0, "too_close_to_tell": 12}, "mean_difference": -0.026, "mean_absolute_difference_as_percent_of_the_mean_size": 4.7, "mean_absolute_difference_in_changes_between_members_as_percent_of_their_mean_size": 8.4}, "RPBE against r²SCAN+rVV10": {"on_each_member's_sign": {"agree": 0, "disagree": 15, "too_close_to_tell": 1}, "on_each_pair's_order": {"agree": 56, "disagree": 38, "too_close_to_tell": 26}, "mean_difference": 0.885, "mean_absolute_difference_as_percent_of_the_mean_size": 152.4, "mean_absolute_difference_in_changes_between_members_as_percent_of_their_mean_size": 83.5}, "CCSD(T) on a cluster against r²SCAN+rVV10": {"on_each_member's_sign": {"agree": 15, "disagree": 0}, "on_each_pair's_order": {"agree": 85, "disagree": 0, "too_close_to_tell": 20}, "mean_difference": -0.00333, "mean_absolute_difference_as_percent_of_the_mean_size": 4.5, "mean_absolute_difference_in_changes_between_members_as_percent_of_their_mean_size": 18.5}}}, {"quantity": "the reaction energy, in eV", "methods_and_checks": [{"for": ["AlCl(CH₃)₂", "AlCl₂(CH₃)", "AlCl₃", "BCl₃", "CCl₄", "GaCl₃", "GeCl₄", "HCl", "SOCl₂", "SiCl(CH₃)₃", "SiCl₂(CH₃)₂", "SiCl₃(CH₃)", "SiCl₄", "SiHCl(CH₃)₂", "SnCl₄"], "about": "A model of a step in thermal atomic layer etching. Materials and reagents are varied systematically, so this pair needn't be a known or workable etch. A star marks what is bound to the surface. Each gas is the one written molecule, though some would condense or form dimers, as those of Al and Ga do strongly. Plane-wave PAW DFT on slabs in the DFT code, with no zero-point terms. A learned potential proposed the structures, r²SCAN+rVV10 converged them, and any other method is a single point on those. This sort missed our check against the temperatures at which chlorosilanes begin to exchange Cl for F on fluoride powders, which tests only an order. Over 14 cases, the path's highest point over the free reagent in r²SCAN+rVV10 put 16 of 22 like pairs (73%) in the measured order, where the mark was 75% and chance gives 50%. No other reagent or sort of surface was tested. Si(CH₃)₄, which doesn't react, lay above SiCl₄ on 5 of the 5 fluorides that have both values, where the mark was 5 of 6. No single step's measured barrier was found. RPBE has no dispersion term, so can put a state that dispersion binds, as it does a large adsorbed molecule, far too high. The methods' agreement is therefore also counted without it. A value “on a cluster” is a hybrid's on the slab, corrected to the named method on a cluster that is cut from it, and so isn't independent of that hybrid's. A search with twice the effort and another seed led DFT to a highest saddle or a product over 0.1 eV lower in 8 of 28 repeated cases (by up to 1.19 eV), and to another sort of outcome in 3. On bare oxides alone, it found a lower one in 4 of 7. "}, {"for": ["NbCl₅"], "about": "A model of a step in thermal atomic layer etching. Materials and reagents are varied systematically, so this pair needn't be a known or workable etch. A star marks what is bound to the surface. Each gas is the one written molecule, though some would condense or form dimers, as those of Al and Ga do strongly. Plane-wave PAW DFT on slabs in the DFT code, with no zero-point terms. A learned potential proposed the structures, r²SCAN+rVV10 converged them, and any other method is a single point on those. This sort missed our check against the temperatures at which chlorosilanes begin to exchange Cl for F on fluoride powders, which tests only an order. Over 14 cases, the path's highest point over the free reagent in r²SCAN+rVV10 put 16 of 22 like pairs (73%) in the measured order, where the mark was 75% and chance gives 50%. No other reagent or sort of surface was tested. Si(CH₃)₄, which doesn't react, lay above SiCl₄ on 5 of the 5 fluorides that have both values, where the mark was 5 of 6. No single step's measured barrier was found. RPBE has no dispersion term, so can put a state that dispersion binds, as it does a large adsorbed molecule, far too high. The methods' agreement is therefore also counted without it. A search with twice the effort and another seed led DFT to a highest saddle or a product over 0.1 eV lower in 8 of 28 repeated cases (by up to 1.19 eV), and to another sort of outcome in 3. On bare oxides alone, it found a lower one in 4 of 7. "}], "members": [{"member": "AlCl(CH₃)₂", "note": "F* + AlCl(CH₃)₂ → Cl* + AlF(CH₃)₂. It's on the prepared surface, which can rebuild to a lower form. Its own record lists a doubt.", "r²SCAN+rVV10": 0.36, "CCSD(T) on a cluster": 0.36, "HSE06-D3(BJ)": 0.32, "rev-vdW-DF2": 0.28, "RPBE": 0.31, "ωB97M-V": 0.33}, {"member": "AlCl₂(CH₃)", "note": "F* + AlCl₂(CH₃) → Cl* + AlFCl(CH₃). It's on the prepared surface, which can rebuild to a lower form. Its own record lists a doubt.", "r²SCAN+rVV10": 0.33, "CCSD(T) on a cluster": 0.34, "HSE06-D3(BJ)": 0.3, "rev-vdW-DF2": 0.26, "RPBE": 0.29, "ωB97M-V": 0.3}, {"member": "AlCl₃", "note": "F* + AlCl₃ → Cl* + AlFCl₂. It's on the prepared surface, which can rebuild to a lower form. Its own record lists a doubt.", "r²SCAN+rVV10": 0.34, "CCSD(T) on a cluster": 0.34, "HSE06-D3(BJ)": 0.31, "rev-vdW-DF2": 0.28, "RPBE": 0.3, "ωB97M-V": 0.32}, {"member": "BCl₃", "note": "F* + BCl₃ → Cl* + BFCl₂. It's on the prepared surface, which can rebuild to a lower form. Its own record lists a doubt.", "r²SCAN+rVV10": -0.03, "CCSD(T) on a cluster": 0.01, "HSE06-D3(BJ)": -0.07, "rev-vdW-DF2": -0.03, "RPBE": -0.02, "ωB97M-V": -0.07}, {"member": "CCl₄", "note": "F* + CCl₄ → Cl* + CFCl₃. It's on the prepared surface, which can rebuild to a lower form. Its own record lists a doubt.", "r²SCAN+rVV10": 0.31, "CCSD(T) on a cluster": 0.46, "HSE06-D3(BJ)": 0.28, "rev-vdW-DF2": 0.36, "RPBE": 0.3, "ωB97M-V on a cluster": 0.31}, {"member": "GaCl₃", "note": "F* + GaCl₃ → Cl* + GaFCl₂. It's on the prepared surface, which can rebuild to a lower form. Its own record lists a doubt.", "r²SCAN+rVV10": 0.92, "CCSD(T) on a cluster": 0.96, "HSE06-D3(BJ)": 0.89, "rev-vdW-DF2": 0.86, "RPBE": 0.85, "ωB97M-V": 0.91}, {"member": "GeCl₄", "note": "F* + GeCl₄ → Cl* + GeFCl₃. It's on the prepared surface, which can rebuild to a lower form. Its own record lists a doubt.", "r²SCAN+rVV10": 0.65, "CCSD(T) on a cluster": 0.69, "HSE06-D3(BJ)": 0.64, "rev-vdW-DF2": 0.64, "RPBE": 0.61, "ωB97M-V": 0.64}, {"member": "HCl", "note": "F* + HCl → Cl* + HF. It's on the prepared surface, which can rebuild to a lower form. Its own record lists a doubt.", "r²SCAN+rVV10": 0.57, "CCSD(T) on a cluster": 0.59, "HSE06-D3(BJ)": 0.47, "rev-vdW-DF2": 0.52, "RPBE": 0.52, "ωB97M-V": 0.54}, {"member": "NbCl₅", "note": "F* + NbCl₅ → Cl* + NbFCl₄. It's on the prepared surface, which can rebuild to a lower form. Its own record lists a doubt.", "r²SCAN+rVV10": 0.33, "HSE06-D3(BJ)": 0.33, "rev-vdW-DF2": 0.3, "RPBE": 0.26, "ωB97M-V": 0.26}, {"member": "SOCl₂", "note": "F* + SOCl₂ → Cl* + SOFCl. It's on the prepared surface, which can rebuild to a lower form. Its own record lists a doubt.", "r²SCAN+rVV10": 0.52, "CCSD(T) on a cluster": 0.54, "HSE06-D3(BJ)": 0.45, "rev-vdW-DF2": 0.54, "RPBE": 0.53, "ωB97M-V": 0.39}, {"member": "SiCl(CH₃)₃", "note": "F* + SiCl(CH₃)₃ → Cl* + SiF(CH₃)₃. It's on the prepared surface, which can rebuild to a lower form. Its own record lists a doubt.", "r²SCAN+rVV10": 0.18, "CCSD(T) on a cluster": 0.2, "HSE06-D3(BJ)": 0.17, "rev-vdW-DF2": 0.16, "RPBE": 0.18, "ωB97M-V": 0.16}, {"member": "SiCl₂(CH₃)₂", "note": "F* + SiCl₂(CH₃)₂ → Cl* + SiFCl(CH₃)₂. It's on the prepared surface, which can rebuild to a lower form. Its own record lists a doubt.", "r²SCAN+rVV10": 0.1, "CCSD(T) on a cluster": 0.12, "HSE06-D3(BJ)": 0.1, "rev-vdW-DF2": 0.1, "RPBE": 0.11, "ωB97M-V": 0.09}, {"member": "SiCl₃(CH₃)", "note": "F* + SiCl₃(CH₃) → Cl* + SiFCl₂(CH₃). It's on the prepared surface, which can rebuild to a lower form. Its own record lists a doubt.", "r²SCAN+rVV10": 0.05, "CCSD(T) on a cluster": 0.07, "HSE06-D3(BJ)": 0.05, "rev-vdW-DF2": 0.06, "RPBE": 0.08, "ωB97M-V": 0.04}, {"member": "SiCl₄", "note": "F* + SiCl₄ → Cl* + SiFCl₃. It's on the prepared surface, which can rebuild to a lower form. Its own record lists a doubt.", "r²SCAN+rVV10": 0.03, "CCSD(T) on a cluster": 0.05, "HSE06-D3(BJ)": 0.03, "rev-vdW-DF2": 0.04, "RPBE": 0.06, "ωB97M-V": 0.02}, {"member": "SiHCl(CH₃)₂", "note": "F* + SiHCl(CH₃)₂ → Cl* + SiHF(CH₃)₂. It's on the prepared surface, which can rebuild to a lower form. Its own record lists a doubt.", "r²SCAN+rVV10": 0.18, "CCSD(T) on a cluster": 0.2, "HSE06-D3(BJ)": 0.17, "rev-vdW-DF2": 0.16, "RPBE": 0.19, "ωB97M-V": 0.16}, {"member": "SnCl₄", "note": "F* + SnCl₄ → Cl* + SnFCl₃. It's on the prepared surface, which can rebuild to a lower form. Its own record lists a doubt.", "r²SCAN+rVV10": 0.9, "CCSD(T) on a cluster": 0.97, "HSE06-D3(BJ)": 0.9, "rev-vdW-DF2": 0.85, "RPBE": 0.82, "ωB97M-V": 0.9}], "agreement": {"margin": 0.03, "all methods but CCSD(T) on a cluster and RPBE and ωB97M-V on a cluster": {"on_each_member's_sign": {"agree": 14, "disagree": 0, "too_close_to_tell": 2}, "on_each_pair's_order": {"agree": 106, "disagree": 3, "too_close_to_tell": 11}}, "all methods": {"on_each_member's_sign": {"agree": 14, "disagree": 0, "too_close_to_tell": 2}, "on_each_pair's_order": {"agree": 105, "disagree": 3, "too_close_to_tell": 12}}, "HSE06-D3(BJ) against r²SCAN+rVV10": {"on_each_member's_sign": {"agree": 14, "disagree": 0, "too_close_to_tell": 2}, "on_each_pair's_order": {"agree": 107, "disagree": 0, "too_close_to_tell": 13}, "mean_difference": -0.025, "mean_absolute_difference_as_percent_of_the_mean_size": 6.9, "mean_absolute_difference_in_changes_between_members_as_percent_of_their_mean_size": 9.1}, "rev-vdW-DF2 against r²SCAN+rVV10": {"on_each_member's_sign": {"agree": 14, "disagree": 0, "too_close_to_tell": 2}, "on_each_pair's_order": {"agree": 106, "disagree": 1, "too_close_to_tell": 13}, "mean_difference": -0.0225, "mean_absolute_difference_as_percent_of_the_mean_size": 9.3, "mean_absolute_difference_in_changes_between_members_as_percent_of_their_mean_size": 13.0}, "ωB97M-V against r²SCAN+rVV10": {"on_each_member's_sign": {"agree": 13, "disagree": 0, "too_close_to_tell": 2}, "on_each_pair's_order": {"agree": 96, "disagree": 0, "too_close_to_tell": 9}, "mean_difference": -0.0293, "mean_absolute_difference_as_percent_of_the_mean_size": 8.0, "mean_absolute_difference_in_changes_between_members_as_percent_of_their_mean_size": 8.8}, "RPBE against r²SCAN+rVV10": {"on_each_member's_sign": {"agree": 14, "disagree": 0, "too_close_to_tell": 2}, "on_each_pair's_order": {"agree": 105, "disagree": 0, "too_close_to_tell": 15}, "mean_difference": -0.0219, "mean_absolute_difference_as_percent_of_the_mean_size": 9.5, "mean_absolute_difference_in_changes_between_members_as_percent_of_their_mean_size": 13.1}, "CCSD(T) on a cluster against r²SCAN+rVV10": {"on_each_member's_sign": {"agree": 13, "disagree": 0, "too_close_to_tell": 2}, "on_each_pair's_order": {"agree": 96, "disagree": 1, "too_close_to_tell": 8}, "mean_difference": 0.0327, "mean_absolute_difference_as_percent_of_the_mean_size": 9.0, "mean_absolute_difference_in_changes_between_members_as_percent_of_their_mean_size": 9.7}}}]}